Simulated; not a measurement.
{"formula": "CuScS2", "space_group": "P3m1", "property": "point defect", "of": {"defect": "Cl on S's site", "site": ["S", "1a", 0, 0, 0.6232]}, "method": {"name": "HSE06 supercell at one k-point, with the atoms held where r²SCAN left them after a search in PBEsol, and corrected for its size", "program": "VASP 6.6.1, with our DFT code for the band gap and the permittivities, and pydefect 0.10.1 for the correction", "known_error": "Twenty donors' levels were 0.13 eV from measured ones on average, but the eight deeper than 0.1 eV were 0.3 off and the worst 1.2."}, "notes": ["Charges from +1 to −1 were calculated, in a supercell of 48 atoms whose images lie 9.6 Å apart. There, at one mean-value k-point, away from Γ, VASP relaxed nine defect structures with PBEsol, and then, with r²SCAN, the best at each charge that the defect held. A relaxation stops, often at its first step in the second functional, once it is predicted to gain under 4 meV more in the first or 8 meV in the second, and that gain is counted. One that runs out of steps may have up to 50 meV left. The size correction (after Kumagai and Oba) uses a static permittivity of 12 to 21 by axis. Of two sites it is on the one that is lowest at a charge of +1, by 0.32 eV in PBEsol. Its other charges were started only there, and on another site its levels may differ.", "Only the nearest neighbours are listed, so longer bonds may be left out.", "A shallow level's depth isn't the hybrid's own, since the model takes its mass and permittivity from the study in r²SCAN.", "The remaining notes are on the crystal's structure and ground state.", "r²SCAN puts Cu's and Ag's filled d levels too high, so such a compound's gap is typically 0.6 to 1.1 eV too narrow, and can close."], "caution": "Some of these results are doubtful; see the notes after them.", "values": {"host_band_gap_eV": 1.89, "stable_charges": [1, 0], "transition_levels": [{"charges": "+1/0", "above_valence_band_eV": 1.86, "below_conduction_band_eV": 0.04, "kind": "shallow donor"}]}, "structure": {"cell": {"a": 3.735, "c": 5.997}, "sites": [["Cu", "1a", 0, 0, 0], ["Sc", "1b", "1/3", "2/3", 0.3989], ["S", "1a", 0, 0, 0.6232], ["S", "1c", "2/3", "1/3", 0.1401]], "relaxed_in": "r²SCAN", "starting_structure": "a measured one from the Crystallography Open Database"}, "ground_state": {"method": "r²SCAN", "program": "our DFT code", "energy_above_hull_meV_per_atom": 0, "magnetic_order": "none"}, "notes_on_the_results": {"notes": ["VASP then ran HSE06 on two of the defect's structures and on the perfect cell, with the atoms held. Those are the states that were stable in r²SCAN or might become so, and the hybrid hasn't tested any other charge. The valence-band top is the perfect cell's highest level, moved by r²SCAN's step from its k-point to the true top, and the gap of 1.9 eV is HSE06's by our DFT code.", "As the Fermi level rises through the gap, the defect's charge goes from +1 to 0. (+1/0) is shallow: no deeper state of its electron was found, and a hydrogen-like model with a calculated band mass of 0.79 free-electron masses binds it by roughly 0.035 eV. No negative state was found to be stable in the gap.", "Counting from the valence-band top, the study from r²SCAN's energies, in the same gap, has (+1/0) shallow, about 0.035 eV from the conduction-band bottom by a hydrogen-like model.", "At a charge of +1, it has 1 Cu at 2.44 Å and 3 Sc at 2.68 Å, where S had 1 Cu at 2.26 Å and 3 Sc at 2.54 Å.", "In HSE06 some of the charge is in a band at a charge of 0, so that state is left out.", "At a charge of −1 the extra electrons spread widely from each of the search's usual starting structures that settled in PBEsol, whose conduction band lies too low. So four distorted starting structures were relaxed again at a k-point where that band lies 0.12 eV higher. None gave a settled structure with those electrons localised in the gap. A DX centre isn't ruled out.", "These further numbers aren't settled. A state at a charge of 0 isn't counted, since some of the charge is in a band. If it is counted, then by HSE06's own states, at +1 and 0, (+1/0) lies 0.05 eV inside the conduction band. The energy of so spread an electron depends on the cell. At its one k-point, the perfect crystal's lowest empty level lies 0.32 eV above the conduction-band bottom, and the electron gains up to 0.15 eV by exchange with itself."]}, "run_times": {"this_property": ["Our DFT code, r²SCAN single point (4 atoms, 144 k-points): 5 s on 4 vCPUs (AMD EPYC).", "Our DFT code, HSE06 single point with band energies (4 atoms, 243 k-points, bands at 2 k-points): 26 s on 16 vCPUs (AMD EPYC).", "Our DFT code, r²SCAN single point with band energies (4 atoms, 288 k-points, bands at 4 k-points): 6 s on 4 vCPUs (AMD EPYC).", "Our DFT code, r²SCAN DFPT Γ-point phonons, permittivity and Born charges with their ground state (4 atoms, 243 k-points, further k-points of its own for the field's response): 38 s on 4 vCPUs (AMD EPYC).", "pydefect, finite-size charge corrections, 9 runs: 2 to 3 s each on 4 vCPUs (AMD EPYC), summing to 23 s.", "Its runs, timed or not, include those on the perfect crystal, and the semilocal search for the defect's structures."]}}